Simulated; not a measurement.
{"formula": "LiCa7Ge3H3", "space_group": "Pnma", "property": "self-trapping of a carrier as a small polaron", "of": {"carrier": "hole"}, "method": {"name": "r²SCAN supercell at one k-point, searched from several distortions in PBEsol, with the carrier's self-interaction avoided by taking its energy from an orbital of the distorted, neutral cell and its forces from a run with a twentieth of it, and corrected for the cell's size", "program": "VASP 6.6.1, with our DFT code for the permittivities, and pydefect 0.10.1 for the correction", "known_error": "In 34 cases in oxides and halides, of which only three were free holes, it agreed with measurement on whether a carrier traps itself."}, "caution": "Some of these results are doubtful; see the notes after them.", "values": {"trapping_energy_eV": null}, "structure": {"cell": {"a": 9.822, "b": 13.714, "c": 8.727}, "sites": [["Li", "4c", 0.135, 0.25, 0.2443], ["Ca", "4c", 0.3838, 0.25, 0.8047], ["Ca", "8d", 0.0892, 0.1101, 0.945], ["Ca", "8d", 0.1135, 0.6105, 0.6698], ["Ca", "8d", 0.1847, 0.119, 0.5457], ["Ge", "4c", 0.3929, 0.25, 0.4235], ["Ge", "8d", 0.1317, 0.5251, 0.2875], ["H", "4c", 0.0234, 0.25, 0.4597], ["H", "4c", 0.1334, 0.25, 0.748], ["H", "4c", 0.2479, 0.25, 0.0408]], "relaxed_in": "r²SCAN", "starting_structure": "a calculated one from the Materials Project"}, "ground_state": {"method": "r²SCAN", "program": "our DFT code", "energy_above_hull_meV_per_atom": 0, "magnetic_order": "none"}, "notes_on_the_results": {"notes": ["The supercell has 112 atoms, and its images lie 13.1 Å apart. In that cell, at one mean-value k-point, away from Γ, VASP relaxed eleven starting distortions with PBEsol, and then with r²SCAN the lowest that stayed localised. In r²SCAN, at that k-point, the undistorted cell's highest filled orbital is 64% on Ge and 36% on Ca, counting only what lies within spheres about the atoms. The hole's level is the energy of the highest filled orbital of the distorted, neutral cell.", "Self-trapping energy: not settled, since from one starting structure its level reached the other band edge, which a semilocal gap puts too near, and the method can't follow it there.", "In the lowest localised structure that was reached in PBEsol, by a relaxation that didn't finish, the hole costs 1.54 eV more than a free one at the valence-band top, and its level lies 0.32 eV above that edge. That energy includes anything that the crystal would gain by the same distortion without the hole. These numbers, and the structure below, are only for information and may be wrong.", "Two H that were 2.70 Å apart move by 0.7 and 1.0 Å, and close to 0.99 Å, which is still well above the bond of H₂. The unpaired electron lies in and around the two sites that they came from, and the two H have 10% of the part of its orbital that lies within spheres about the atoms.", "These energies already include pydefect's correction for the cell's small size, mostly for the ions' polarisation beyond it. It lowers the hole's energy by 0.07 eV and deepens its level by 0.14 eV, but those parts depend on the supercell. The correction uses a high-frequency permittivity of 10.5 to 11.6 by axis, and a static permittivity of 21 to 31 by axis.", "The remaining notes are on the crystal's structure and ground state.", "At its size, the gap in r²SCAN is typically 20 to 40% too narrow, by our tests, and can be under half the real one."]}, "run_times": {"this_property": ["Our DFT code, r²SCAN single point (56 atoms, 8 k-points): 48 s on 4 vCPUs (Intel Xeon).", "Our DFT code, r²SCAN DFPT Γ-point phonons, permittivity and Born charges with their ground state (56 atoms, 24 k-points, further k-points of its own for the field's response): 9.5 min on 16 vCPUs (AMD EPYC).", "pydefect, finite-size charge corrections, 4 runs: 3 to 7 s each on 4 vCPUs (AMD EPYC), summing to 19 s."]}}